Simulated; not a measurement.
{"formula": "Y3RuGa3Sn2", "space_group": "P-62m", "property": "orbital make-up of the electronic states", "method": {"name": "r²SCAN, with Löwdin's projections of the states", "program": "our DFT code", "known_error": "In our tests on 61 crystals, our DFT code and VASP agreed within 0.05 eV on a centre and 1 point on a share nine times in ten, but another choice of orbitals often changes a share by 10 to 60% of itself, and typically moves a centre by 0.1 eV, or by 0.3 for an early metal's d and 0.7 for a metal's p."}, "notes": ["Our DFT code projects the states on free atoms' orbitals, made orthogonal by Löwdin's method, and our own script averages over energy, so counts and shares are approximate.", "A shell's centre is the mean energy of the middle 80% of its filled states, over all its element's atoms, and its marks are the means around their 10% and 90% points. Its count includes its share of the bonds, so a formally empty shell has one too.", "Energies are from the Fermi level, and states are counted down to −12 eV, or −17 for Y 4d, Ga 4s, Ga 4p, Sn 5s and Sn 5p. A shell may have gaps between its marks, so its centre is a mean and needn't be a level. Weight in a distant band can pull a mark far out, and the centre too.", "Densities of states are of both spins, and are converged to about 5%, except beside narrow peaks and in dips. Those at the Fermi level are averaged over about 0.1 eV, so beside a steep edge they take in its tail.", "The rest of the states lies in shells that aren't named, such as most elements' outer s, or in no orbital, as between the atoms. Most metals' empty p shells aren't projected on, so their neighbours' counts and shares take in part of that weight.", "The d shell of Y is wide enough to take in part of the neighbours' states, so its weight in the filled states and at the Fermi level can be too high.", "These states are calculated without spin–orbit coupling, which would split Sn 5p."], "values": {"filled_shells": {"Y 4d": {"electrons_per_atom": 2.0, "centre_eV": -2.3, "lower_mark_eV": -6.8, "upper_mark_eV": -0.5}, "Ru 4d": {"electrons_per_atom": 7.4, "centre_eV": -1.85, "lower_mark_eV": -3.6, "upper_mark_eV": -0.8}, "Ga 4s": {"electrons_per_atom": 1.1, "centre_eV": -6.54, "lower_mark_eV": -9.3, "upper_mark_eV": -2.3}, "Ga 4p": {"electrons_per_atom": 2.1, "centre_eV": -3.15, "lower_mark_eV": -7.7, "upper_mark_eV": -0.6}, "Sn 5s": {"electrons_per_atom": 1.3, "centre_eV": -7.74, "lower_mark_eV": -9.3, "upper_mark_eV": -4.2}, "Sn 5p": {"electrons_per_atom": 3.0, "centre_eV": -2.48, "lower_mark_eV": -5.7, "upper_mark_eV": -0.9}}, "states_at_the_fermi_level_per_eV_per_atom": 0.29, "mean_states_per_eV_per_atom_in_ranges_from_the_fermi_level": {"−1.5 to 0 eV": 0.68, "−0.3 to 0 eV": 0.35, "0 to 0.3 eV": 0.21, "0 to 1.5 eV": 0.4}, "shares_at_the_fermi_level_percent": {"Y 4d": 45, "Ga 4p": 20, "Sn 5p": 14, "Ru 4d": 12, "Ga 4s": 4, "the rest": 5}, "states_at_the_fermi_level_per_eV_per_atom_of_its_element": {"Y 4d": 0.39, "Ru 4d": 0.32, "Ga 4s": 0.034, "Ga 4p": 0.17, "Sn 5s": 0.004, "Sn 5p": 0.18}}, "structure": {"cell": {"a": 7.244, "c": 4.345}, "sites": [["Y", "3f", 0.3889, 0, 0], ["Ru", "1a", 0, 0, 0], ["Ga", "3g", 0.7829, 0, 0.5], ["Sn", "2d", "1/3", "2/3", 0.5]], "relaxed_in": "r²SCAN", "starting_structure": "a calculated one from the Alexandria database"}, "ground_state": {"method": "r²SCAN", "program": "our DFT code", "energy_above_hull_meV_per_atom": 36, "magnetic_order": "none"}, "notes_on_the_results": {"notes": ["Within 1.5 eV of the Fermi level the density of states, per eV and atom and averaged over about 0.1 eV, is highest (1.25) at −1.35 eV. It stays above half of that from −2.73 to −1.07 eV, which reaches beyond those 1.5 eV. Within 1.5 eV of the Fermi level it is lowest (0.20) at +0.15 eV."]}, "run_times": {"this_property": ["Our DFT code, r²SCAN single point with density of states (9 atoms, 288 k-points, 1,815-point k-mesh for the density of states): 21 s on 16 vCPUs (AMD EPYC)."]}}